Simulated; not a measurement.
{"material": "amorphous SiO₂/largely crystalline HfO₂ with an oxide layer of 50% La and 50% Ta", "family": "dipole layers between amorphous silica and largely crystalline hafnia", "design": {"dopant": "La", "codopant": "Ta", "share": 50}, "added_cations_1e14_per_cm2": {"La": 3.63, "Ta": 3.63}, "method": "Learned potentials made this structure. NEP89 quenched the two films, and PET-MAD relaxed them, and then, with every mass set to 25 u, melted the middle of the stack at 5000 K, held it at 3200 K for 4.5 ps, cooled it to 1400 K in 9 ps and then to 100 K, and relaxed it. r²SCAN at 500 eV (PAW, Γ point, dipole correction) then relaxed it for up to 12 steps, towards 0.12 eV/Å. Atoms tagged 0 stayed where the potentials put them, and those tagged 2 moved as one body. The undoped stacks' and crystalline oxides' values were calculated beforehand in the DFT code, with the same PAW files. A threshold shift is the vacuum step of a blank, which is the same stack with a layer of HfO₂, less this stack's.", "check_against_measurements": "This method missed its check: for six elements, differences between mean shifts were 0.32 V off, where 0.25 was allowed and predicting no change gives 0.44. That supports a large change's direction, and not its size. The other quantities are unchecked.", "limits": "There is no silicon channel, gate metal or fixed charge, and the layer was put at the interface by hand. The potentials have no explicit long-range electrostatics. PET-MAD's energies favour large dipoles more than r²SCAN's do, so it probably exaggerates differences between layers. The slab's free faces can set its gap. The melt's height is fixed by an assumed volume for each oxide, which the added thickness mostly repeats.", "note": "This is one small glass. Its step scatters from glass to glass by 0.6 to 1.2 V, depending on the layer, so only the mean of many is a prediction. A state's shares are as the DFT code divides it among the atoms, and another division would give other shares.", "zero_of_the_shifts": "The blank only adds HfO₂ to HfO₂, which should shift nothing, yet its vacuum step lies 0.26 ± 0.05 V from that of the stack with no layer, for an unknown cause. So the zero of these shifts is unsure by about that much, and those from the blank were mostly more negative than the measured ones.", "threshold_shift_of_all_cells_V": {"mean": -0.384, "standard_error": 0.066, "cells": 128, "mean_from_the_stack_with_no_layer": -0.119}, "r2SCAN": {"vacuum_step_hafnia_less_silica_eV": -0.732, "slab_gap_eV": 3.921, "highest_filled_state_shares": {"O": 0.93, "Si": 0.01, "Hf": 0.02, "La": 0.02, "Ta": 0.01}, "lowest_empty_state_shares": {"O": 0.42, "Si": 0.0, "Hf": 0.58, "La": 0.0, "Ta": 0.0}, "threshold_shift_V": -0.827, "largest_force_left_eV_per_angstrom": 0.119, "dopants": {"La": {"effective_coordination_number": 5.5, "oxygen_bond_angstrom": 2.437, "share_of_its_oxygens_on_Si": 0.43, "share_of_its_oxygens_on_Hf": 0.29}, "Ta": {"effective_coordination_number": 4.59, "oxygen_bond_angstrom": 1.905, "share_of_its_oxygens_on_Si": 0.28, "share_of_its_oxygens_on_Hf": 0.28}}, "Si_O_Si_bridges": 43, "oxygens_on_one_Si": 10, "O_O_bonds": 0}, "structure_from_the_learned_potentials": {"cell_angstrom": [10.5, 10.5, 30.0], "elements": "O O Si O O O O Si Si O O Si O O O Si O O Si Si Si O O Si O O O Si O O Si Si O O O O O Si Si O O O Si Si O O Si O O Si O O O O O O O O O Si O Si Si O O O O Si Si O O Si O Hf O Hf O Hf Hf O O Hf Hf O O O O Hf O O O O O O O Hf O Hf O Hf O Hf O O Hf O O Hf O O O Hf O Hf O O O O O Hf O O O Hf O O O O Hf Hf O Hf Hf Hf O O O Hf O O O O O Hf O O La O O O Ta La O O O O La O La O O Ta O O O O Ta Ta", "tags": "011101000101001110010010000011001100010010101110111010100001101011110111112211121121222211222112111112122111222222221111121112121221121222211222111111111111111111111111", "positions_angstrom": [[2.293, 9.936, 7.428], [7.674, 0.522, 10.386], [5.2, 7.816, 12.5], [2.799, 5.569, 10.815], [10.026, 10.475, 7.633], [7.678, 6.731, 15.444], [7.614, 9.796, 6.324], [3.198, 8.731, 6.833], [0.568, 2.601, 8.901], [3.768, 1.433, 12.866], [9.346, 1.275, 5.536], [3.896, 0.118, 11.894], [1.461, 1.271, 8.909], [9.196, 4.045, 5.668], [7.31, 4.652, 13.416], [6.893, 6.671, 9.91], [7.448, 5.429, 10.817], [6.15, 9.936, 8.48], [1.002, 10.329, 8.327], [7.922, 4.387, 11.995], [3.392, 6.002, 7.71], [3.493, 7.612, 7.986], [7.559, 2.931, 11.314], [0.441, 7.893, 6.033], [5.853, 1.203, 6.518], [0.282, 7.858, 7.675], [1.754, 5.787, 7.776], [6.083, 5.442, 6.975], [5.861, 7.52, 11.013], [5.001, 0.37, 10.724], [0.398, 6.431, 8.485], [9.341, 2.633, 6.457], [9.574, 4.217, 12.158], [3.6, 3.13, 10.925], [2.081, 8.043, 5.761], [0.166, 2.857, 7.359], [4.703, 9.292, 6.352], [2.961, 4.241, 9.939], [6.062, 10.117, 6.863], [10.09, 9.16, 5.452], [1.497, 3.159, 12.556], [6.029, 2.026, 8.979], [0.439, 4.343, 13.029], [9.2, 10.286, 6.228], [0.782, 9.422, 9.65], [1.466, 3.772, 9.51], [1.286, 9.292, 11.18], [9.614, 5.577, 7.889], [10.494, 9.175, 12.114], [3.134, 2.918, 12.492], [9.735, 2.311, 9.826], [6.267, 6.156, 8.418], [0.188, 4.227, 14.624], [4.55, 5.86, 6.508], [2.367, 10.473, 11.409], [10.116, 6.56, 5.521], [7.469, 5.895, 6.202], [5.995, 3.833, 6.979], [8.076, 2.392, 7.436], [6.167, 0.571, 9.651], [4.298, 6.577, 12.938], [9.087, 5.544, 6.313], [8.634, 1.826, 10.898], [3.85, 4.76, 8.679], [2.145, 7.938, 11.416], [0.986, 5.842, 12.65], [4.419, 9.252, 12.571], [1.564, 6.459, 11.278], [6.465, 2.39, 7.461], [9.326, 1.169, 12.224], [0.429, 6.488, 10.085], [6.396, 7.712, 15.292], [9.904, 4.67, 20.808], [8.282, 0.914, 20.448], [4.654, 0.548, 22.538], [8.146, 1.81, 24.117], [10.019, 9.977, 20.779], [1.099, 6.145, 20.41], [2.83, 3.487, 19.121], [6.392, 2.961, 24.546], [6.411, 4.646, 20.889], [6.347, 8.438, 18.595], [9.892, 4.396, 23.015], [6.477, 2.992, 17.141], [4.653, 5.798, 22.533], [9.899, 0.52, 24.492], [1.143, 0.553, 22.534], [4.648, 7.058, 24.115], [8.644, 9.732, 14.218], [7.704, 9.72, 19.561], [9.902, 8.211, 24.544], [8.149, 8.526, 22.731], [4.651, 8.525, 22.726], [6.351, 1.694, 20.589], [2.402, 5.647, 15.374], [4.647, 1.81, 24.118], [4.463, 2.124, 18.723], [4.67, 6.02, 20.358], [1.112, 7.769, 19.079], [6.409, 3.299, 19.072], [4.883, 9.814, 19.23], [1.144, 1.811, 24.116], [1.139, 4.88, 18.78], [1.143, 3.277, 22.725], [1.145, 7.061, 24.111], [2.887, 9.944, 20.918], [9.998, 3.591, 17.048], [9.876, 3.421, 19.129], [6.403, 0.52, 24.489], [4.646, 3.272, 22.723], [2.896, 5.768, 24.477], [9.899, 9.648, 23.018], [8.142, 5.804, 22.534], [2.895, 4.391, 23.012], [8.143, 3.276, 22.727], [1.138, 5.801, 22.531], [2.847, 2.042, 20.703], [2.95, 7.193, 20.733], [6.386, 7.213, 20.379], [9.682, 8.645, 19.259], [1.416, 8.931, 15.933], [2.896, 8.208, 24.543], [1.1, 2.264, 18.866], [4.493, 0.909, 20.366], [8.009, 2.035, 14.771], [6.397, 5.768, 24.491], [9.772, 7.152, 20.699], [6.396, 8.21, 24.548], [2.999, 8.624, 19.325], [6.402, 9.643, 23.02], [8.154, 0.553, 22.536], [1.194, 0.883, 20.384], [8.08, 6.016, 20.339], [6.395, 4.395, 23.017], [8.043, 4.668, 18.853], [9.894, 2.962, 24.544], [2.896, 0.519, 24.485], [8.148, 7.058, 24.119], [2.895, 2.96, 24.542], [8.225, 7.4, 18.572], [9.99, 1.994, 20.739], [1.148, 8.528, 22.721], [9.893, 5.769, 24.487], [2.899, 9.644, 23.018], [8.25, 2.168, 18.931], [5.287, 4.553, 15.53], [9.629, 8.082, 15.887], [4.675, 4.597, 18.964], [2.931, 0.732, 16.314], [3.745, 3.898, 13.585], [9.279, 0.943, 14.161], [4.485, 2.415, 16.175], [6.569, 8.75, 16.562], [0.077, 6.243, 16.689], [1.805, 10.261, 18.672], [4.51, 7.383, 18.671], [8.338, 8.942, 11.727], [8.064, 7.764, 9.822], [7.8, 4.308, 15.685], [6.442, 8.104, 13.594], [9.94, 9.687, 17.553], [0.967, 4.659, 16.458], [2.819, 4.704, 20.825], [2.59, 3.634, 17.038], [0.196, 0.978, 15.391], [4.899, 7.142, 15.432], [4.07, 5.596, 14.609], [1.299, 0.021, 16.735]]}, "structure_after_r2SCAN": {"cell_angstrom": [10.5, 10.5, 30.0], "elements": "O O Si O O O O Si Si O O Si O O O Si O O Si Si Si O O Si O O O Si O O Si Si O O O O O Si Si O O O Si Si O O Si O O Si O O O O O O O O O Si O Si Si O O O O Si Si O O Si O Hf O Hf O Hf Hf O O Hf Hf O O O O Hf O O O O O O O Hf O Hf O Hf O Hf O O Hf O O Hf O O O Hf O Hf O O O O O Hf O O O Hf O O O O Hf Hf O Hf Hf Hf O O O Hf O O O O O Hf O O La O O O Ta La O O O O La O La O O Ta O O O O Ta Ta", "tags": "011101000101001110010010000011001100010010101110111010100001101011110111112211121121222211222112111112122111222222221111121112121221121222211222111111111111111111111111", "positions_angstrom": [[2.293, 9.936, 7.428], [7.691, 0.506, 10.32], [5.343, 7.827, 12.34], [2.833, 5.481, 10.848], [10.026, 10.475, 7.633], [8.152, 6.819, 14.985], [7.614, 9.796, 6.324], [3.198, 8.731, 6.833], [0.568, 2.601, 8.901], [3.843, 1.436, 12.85], [9.346, 1.275, 5.536], [3.954, 0.096, 11.902], [1.461, 1.271, 8.909], [9.196, 4.045, 5.668], [7.464, 4.672, 13.328], [6.974, 6.651, 9.844], [7.463, 5.366, 10.72], [6.15, 9.936, 8.48], [1.002, 10.329, 8.327], [8.02, 4.372, 11.899], [3.392, 6.002, 7.71], [3.493, 7.612, 7.986], [7.646, 2.862, 11.351], [0.441, 7.893, 6.033], [5.853, 1.203, 6.518], [0.282, 7.858, 7.675], [1.754, 5.787, 7.776], [6.083, 5.442, 6.975], [5.954, 7.592, 10.824], [5.023, 0.369, 10.712], [0.398, 6.431, 8.485], [9.341, 2.633, 6.457], [9.693, 4.27, 11.939], [3.679, 3.068, 10.84], [2.081, 8.043, 5.761], [0.166, 2.857, 7.359], [4.703, 9.292, 6.352], [2.984, 4.192, 9.919], [6.062, 10.117, 6.863], [10.09, 9.16, 5.452], [1.636, 3.26, 12.474], [6.029, 2.026, 8.979], [0.518, 4.412, 12.862], [9.2, 10.286, 6.228], [0.738, 9.47, 9.694], [1.478, 3.763, 9.503], [1.396, 9.258, 11.166], [9.614, 5.577, 7.889], [10.719, 8.949, 12.213], [3.258, 2.936, 12.422], [9.712, 2.328, 9.753], [6.267, 6.156, 8.418], [0.226, 4.366, 14.425], [4.55, 5.86, 6.508], [2.421, 10.473, 11.419], [10.116, 6.56, 5.521], [7.469, 5.895, 6.202], [5.995, 3.833, 6.979], [8.076, 2.392, 7.436], [6.176, 0.572, 9.64], [4.518, 6.53, 12.753], [9.087, 5.544, 6.313], [8.683, 1.766, 10.845], [3.85, 4.76, 8.679], [2.342, 7.937, 11.19], [1.012, 5.978, 12.589], [4.495, 9.221, 12.536], [1.667, 6.492, 11.202], [6.465, 2.39, 7.461], [9.507, 0.983, 12.014], [0.479, 6.494, 10.072], [6.839, 7.748, 14.935], [10.183, 4.28, 20.278], [8.598, 0.47, 19.893], [4.938, 0.13, 21.981], [8.43, 1.391, 23.56], [10.339, 9.546, 20.092], [1.39, 5.816, 19.914], [3.133, 3.09, 18.605], [6.676, 2.542, 23.989], [6.691, 4.223, 20.338], [6.631, 8.078, 18.12], [10.176, 3.977, 22.458], [6.751, 2.69, 16.648], [4.937, 5.379, 21.976], [10.183, 0.101, 23.934], [1.426, 0.135, 21.977], [4.932, 6.639, 23.558], [8.815, 9.624, 14.043], [8.068, 9.306, 18.953], [10.185, 7.792, 23.987], [8.433, 8.107, 22.174], [4.934, 8.106, 22.169], [6.653, 1.246, 20.058], [2.606, 5.707, 15.191], [4.93, 1.392, 23.56], [4.765, 1.753, 18.221], [4.954, 5.63, 19.824], [1.456, 7.407, 18.589], [6.668, 2.868, 18.587], [5.191, 9.405, 18.813], [1.427, 1.392, 23.559], [1.449, 4.551, 18.298], [1.426, 2.859, 22.168], [1.429, 6.642, 23.554], [3.144, 9.558, 20.384], [10.29, 3.364, 16.637], [10.134, 3.004, 18.657], [6.686, 0.101, 23.932], [4.929, 2.853, 22.166], [3.179, 5.35, 23.92], [10.182, 9.229, 22.461], [8.425, 5.385, 21.977], [3.178, 3.972, 22.455], [8.427, 2.858, 22.17], [1.421, 5.382, 21.974], [3.108, 1.651, 20.167], [3.26, 6.812, 20.242], [6.646, 6.829, 19.938], [9.964, 8.175, 18.516], [1.985, 8.795, 15.177], [3.18, 7.789, 23.986], [1.37, 1.871, 18.309], [4.768, 0.526, 19.853], [8.316, 2.019, 14.488], [6.68, 5.35, 23.933], [10.043, 6.77, 20.081], [6.68, 7.791, 23.991], [3.315, 8.224, 18.816], [6.685, 9.225, 22.463], [8.438, 0.134, 21.979], [1.476, 0.459, 19.821], [8.342, 5.642, 19.792], [6.678, 3.976, 22.46], [8.308, 4.264, 18.314], [10.177, 2.543, 23.987], [3.18, 0.1, 23.928], [8.431, 6.639, 23.562], [3.179, 2.541, 23.985], [8.391, 6.94, 18.065], [10.28, 1.576, 20.23], [1.432, 8.109, 22.164], [10.176, 5.351, 23.93], [3.183, 9.225, 22.46], [8.537, 1.758, 18.402], [5.494, 4.575, 15.444], [10.436, 7.697, 14.9], [4.954, 4.206, 18.435], [3.304, 0.571, 15.867], [3.981, 3.888, 13.467], [9.511, 0.81, 13.976], [4.795, 2.284, 15.575], [6.858, 8.742, 16.216], [0.244, 6.135, 16.508], [2.193, 9.892, 18.101], [4.8, 6.982, 18.144], [8.511, 8.919, 11.549], [8.219, 7.654, 9.712], [8.116, 4.296, 15.57], [6.698, 8.165, 13.26], [10.406, 9.16, 16.815], [1.225, 4.565, 16.243], [3.104, 4.312, 20.285], [2.845, 3.414, 16.533], [0.551, 0.848, 15.035], [5.344, 7.12, 15.113], [4.335, 5.618, 14.492], [1.713, -0.247, 16.201]]}, "run_times": ["melt and quench of 2 cells with the learned potential PET-MAD, 64 runs (168 atoms): 2,310 to 6,753 s each on 4 vCPUs (AMD EPYC, Intel Xeon).", "r²SCAN relaxation, 128 runs (168 atoms): 128 to 709 s each on 16 vCPUs (AMD EPYC, Intel Xeon).", "HSE06 single point, 4 runs (168 atoms): 451 to 754 s each on 16 vCPUs (AMD EPYC)."]}